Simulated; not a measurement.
{"formula": "Sn5GeSb4", "space_group": "I4/mmm", "property": "Mössbauer parameters", "of": {"nucleus": "119Sn"}, "method": {"name": "r²SCAN+rVV10", "program": "dft", "known_error": "In our tests its isomer shifts missed 27 measured ones by 0.12 mm/s on average, and its splittings were typically a quarter off, and too large for tin(II)."}, "notes": ["The parameters are for atoms at rest. Velocities are for the γ ray of 23.87 keV. The splitting has the sign of eQVzz, for the excited level's tabulated quadrupole moment Q of −132 mb (Stone, IAEA, INDC(NDS)-0833, 2021). A site's number counts its element's sites in the structure's order.", "The isomer shift is against CaSnO₃ or SnO₂, from the density at the nucleus by a straight line that is fitted to the measured shifts of 27 sites. How well it ranks similar crystals hasn't been tested.", "Spin–orbit coupling is left out, which can move the gradients at and beside Sn and Sb. In our tests it moved some heavy elements' by next to nothing, and Bi's in Bi₂Se₃ by over half."], "values": {"sites": {"Sn1": {"isomer_shift_mm_per_s": 2.52, "quadrupole_splitting_mm_per_s": -0.15, "Vzz_1e21_V_per_m2": 1.8, "asymmetry": 0, "Vzz_axis": "along c (towards a neighbouring Sb)"}, "Sn2": {"isomer_shift_mm_per_s": 2.46, "quadrupole_splitting_mm_per_s": 0.02}, "Sn3": {"isomer_shift_mm_per_s": 2.47, "quadrupole_splitting_mm_per_s": 0.13, "Vzz_1e21_V_per_m2": -1.53, "asymmetry": 0, "Vzz_axis": "along c (along its bonds to Ge and Sb)"}}, "mean_isomer_shift_mm_per_s": 2.48}, "structure": {"cell": {"a": 4.27, "c": 30.15}, "sites": [["Sn", "2a", 0, 0, 0], ["Sn", "4e", 0, 0, 0.2012], ["Sn", "4e", 0, 0, 0.4054], ["Ge", "2b", 0, 0, 0.5], ["Sb", "4e", 0, 0, 0.1005], ["Sb", "4e", 0, 0, 0.3021]], "relaxed_in": "r²SCAN+rVV10", "starting_structure": "a calculated one from the Alexandria database"}, "ground_state": {"method": "r²SCAN+rVV10", "program": "dft", "energy_above_hull_meV_per_atom": 70, "magnetic_order": "none"}, "notes_on_the_results": {"notes": ["At Sn2, a coarser mesh of k-points changes the quadrupole splitting by 0.01 mm/s.", "So its gradient, in 10²¹ V/m², isn't given as a value: Vzz = −0.26 along c (towards a neighbouring Sb) and η = 0.", "At Sn3, a coarser mesh of k-points changes the quadrupole splitting by 0.01 mm/s.", "By Löwdin's projections, Sn1's valence shell holds 1.57 s and 2.26 p electrons, of which the p orbital along the axis of Vzz holds 0.74 electrons, and the two across it 0.76 each on average; Sn2's valence shell holds 1.58 s and 2.37 p electrons, of which the p orbital along the axis of Vzz holds 0.79 electrons, and the two across it 0.79 each on average; Sn3's valence shell holds 1.56 s and 2.33 p electrons, of which the p orbital along the axis of Vzz holds 0.79 electrons, and the two across it 0.77 each on average. These counts move charge from anions to cations, so they compare only between sites with like neighbours, and to about 0.03 electron. In our tests an imbalance of under 0.2 electron followed the gradient poorly. In a few test crystals an s electron was worth about +3.6 mm/s of shift, and a p electron −0.4."]}, "run_times": {"this_property": ["r²SCAN+rVV10 single point with electric field gradients, 2 runs (10 atoms): 10 s (675 k-points) and 19 s (1,600 k-points) on 16 vCPUs (AMD EPYC).", "r²SCAN+rVV10 single point (10 atoms, 324 k-points): 35 s on 4 vCPUs (Intel Xeon).", "Together these used 10 vCPU-minutes."]}}